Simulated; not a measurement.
{"formula": "NbO2", "space_group": "P2_1/c", "property": "band gap under pressure", "method": {"name": "r²SCAN, from cells of slightly less and more volume with the shape and atoms relaxed, at 0 K", "program": "dft", "known_error": "In our tests of r²SCAN on nine mostly stiff crystals without moments, the gap's dE/d ln V was on average 1.0 eV from the measured one and its dE/dP 7 meV per GPa, though a soft crystal's error per GPa can be many times that."}, "caution": "The crystal's structure or ground state is in some doubt; see the notes after the results.", "values": {"gap_slope_with_pressure_meV_per_GPa": -9.5, "gap_slope_with_log_volume_eV": 1.59, "least_direct_gap_slope_with_log_volume_eV": 1.31, "hydrostatic_bulk_modulus_GPa": 166}, "measured": ["Measured on NbO2 (tetragonal, I41/a): bulk modulus 234.19 GPa (296 K, isothermal, Hill average from single-crystal constants, ultrasonic pulse).", "Measured on NbO2 (I41/a): bulk modulus 235 GPa.", "Measured on NbO2 (distorted rutile (alpha), I41/a): bulk modulus 236 GPa (single crystal, ultrasonic measurements)."], "structure": {"cell": {"a": 5.663, "b": 5.284, "c": 9.724, "beta": 93.97}, "sites": [["Nb", "4e", 0.1252, 0.0908, 0.3745], ["Nb", "4e", 0.3751, 0.6614, 0.3697], ["O", "4e", 0.1078, 0.0347, 0.7721], ["O", "4e", 0.1537, 0.694, 0.0101], ["O", "4e", 0.3604, 0.1974, 0.9884], ["O", "4e", 0.4168, 0.5184, 0.7669]], "relaxed_in": "r²SCAN", "starting_structure": "a guess, made by putting other elements into another crystal's structure, and relaxing or resizing it with learned potentials"}, "ground_state": {"method": "r²SCAN", "program": "dft", "energy_above_hull_meV_per_atom": 38, "band_gap_eV": 0.37, "magnetic_order": "none"}, "notes_on_the_results": {"notes": ["With 1% less and more volume (steps of 0.01 in ln V), and the shape and atoms relaxed, the pressure changes by +1.70 and −1.62 GPa, which is a bulk modulus of 166 GPa. Each 1% of volume changes a by 0.21%, b by 0.32% and c by 0.49%, and the angles too.", "The r²SCAN gap changes by −16 meV when squeezed and by +16 meV when stretched, so dE/d ln V is 1.59 eV and dE/dP is −9.5 meV per GPa.", "The least direct gap changes by −12 meV when squeezed and by +14 meV when stretched, so its dE/d ln V is 1.31 eV and its dE/dP is −7.9 meV per GPa.", "The remaining notes are on the crystal's structure and ground state.", "The crystal lies 38 meV per atom above another structure of this formula, one from the Materials Project in space group I4_1/a.", "In r²SCAN, a gap as narrow as this crystal's is often half the real one, or less."]}, "run_times": {"this_property": ["r²SCAN relaxation in a fixed cell, 9 runs (24 atoms, 144 k-points): from 20 s (3 steps) to 62 s (8 steps) on 16 vCPUs (AMD EPYC), summing to 5.1 min.", "r²SCAN single point with band energies, 3 runs (24 atoms, 90 k-points): from 9 s to 13 s (both of those: bands at 47 k-points) on 16 vCPUs (AMD EPYC), summing to 33 s.", "Together these used 90 vCPU-minutes."]}}